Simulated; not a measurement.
{"formula": "Sc4AuPSe2", "space_group": "P2/m", "property": "orbital make-up of the electronic states", "method": {"name": "r²SCAN, with Löwdin's projections of the states", "program": "our DFT code", "known_error": "In our tests on 61 crystals, our DFT code and VASP agreed within 0.05 eV on a centre and 1 point on a share nine times in ten, but another choice of orbitals often changes a share by 10 to 60% of itself, and typically moves a centre by 0.1 eV, or by 0.3 for an early metal's d and 0.7 for a metal's p."}, "notes": ["Our DFT code projects the states on free atoms' orbitals, made orthogonal by Löwdin's method, and our own script averages over energy, so counts and shares are approximate.", "A shell's centre is the mean energy of the middle 80% of its filled states, over all its element's atoms, and its marks are the means around their 10% and 90% points. Its count includes its share of the bonds, so a formally empty shell has one too.", "Energies are from the Fermi level, and states are counted down to −12 eV, or −17 for Sc 3d, P 3p and Se 4p. A shell may have gaps between its marks, so its centre is a mean and needn't be a level. Weight in a distant band can pull a mark far out, and the centre too.", "Densities of states are of both spins, and are converged to about 5%, except beside narrow peaks and in dips. Those at the Fermi level are averaged over about 0.1 eV, so beside a steep edge they take in its tail.", "The rest of the states lies in shells that aren't named, such as most elements' outer s, or in no orbital, as between the atoms. Most metals' empty p shells aren't projected on, so their neighbours' counts and shares take in part of that weight.", "The d shell of Sc is wide enough to take in part of the neighbours' states, so its weight in the filled states and at the Fermi level can be too high.", "These states are calculated without spin–orbit coupling, which would split Au 5d and Se 4p."], "values": {"filled_shells": {"Sc 3d": {"electrons_per_atom": 1.9, "centre_eV": -2.75, "lower_mark_eV": -7.2, "upper_mark_eV": -0.2}, "Au 5d": {"electrons_per_atom": 9.6, "centre_eV": -5.45, "lower_mark_eV": -5.8, "upper_mark_eV": -4.6}, "P 3p": {"electrons_per_atom": 4.1, "centre_eV": -3.3, "lower_mark_eV": -5.2, "upper_mark_eV": -2.5}, "Se 4p": {"electrons_per_atom": 4.8, "centre_eV": -4.65, "lower_mark_eV": -6.1, "upper_mark_eV": -3.3}}, "states_at_the_fermi_level_per_eV_per_atom": 0.55, "mean_states_per_eV_per_atom_in_ranges_from_the_fermi_level": {"−1.5 to 0 eV": 0.33, "−0.3 to 0 eV": 0.55, "0 to 0.3 eV": 0.61, "0 to 1.5 eV": 0.64}, "shares_at_the_fermi_level_percent": {"Sc 3d": 77, "Se 4p": 3, "P 3p": 2, "Au 5d": 1, "the rest": 17}, "states_at_the_fermi_level_per_eV_per_atom_of_its_element": {"Sc 3d": 0.85, "Au 5d": 0.052, "P 3p": 0.066, "Se 4p": 0.071}}, "structure": {"cell": {"a": 6.706, "b": 3.794, "c": 6.748, "beta": 108.43}, "sites": [["Sc", "2m", 0.2342, 0, 0.7347], ["Sc", "2n", 0.2442, 0.5, 0.259], ["Au", "1a", 0, 0, 0], ["P", "1f", 0, 0.5, 0.5], ["Se", "1e", 0.5, 0.5, 0], ["Se", "1g", 0.5, 0, 0.5]], "relaxed_in": "r²SCAN", "starting_structure": "a calculated one from the Alexandria database"}, "ground_state": {"method": "r²SCAN", "program": "our DFT code", "energy_above_hull_meV_per_atom": 95, "magnetic_order": "none"}, "notes_on_the_results": {"notes": ["Within 1.5 eV of the Fermi level the density of states, per eV and atom and averaged over about 0.1 eV, is highest (0.91) at the upper end of that range. Unaveraged, it is under 0.002, as in a gap or a very light band, from about −1.83 to −1.38 eV."]}, "run_times": {"this_property": ["Our DFT code, r²SCAN single point with density of states (8 atoms, 324 k-points, 1,870-point k-mesh for the density of states): 19 s on 16 vCPUs (AMD EPYC)."]}}